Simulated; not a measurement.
{"formula": "Ti5Si2Bi", "space_group": "I4/mcm", "property": "relaxed structure and formation energy", "method": {"name": "r²SCAN", "program": "our DFT code", "known_error": "On alloys and other crystals with few anions or none in our tests, it missed measured formation enthalpies by 0.05 eV per atom and volumes by 1.5% on average. Its competing phases and elements may have used any of our builds. Put on one zero, their energies agreed within 0.13 meV per atom in nine of ten, but about one magnetic run in fifty ended in another state."}, "notes": ["A learned potential took the relaxation's first steps, and DFT finished it. No distortion of lower symmetry was looked for, except any that an order of spins or orbitals brings, so the crystal may be unstable against one.", "The values with spin–orbit coupling rest on a further run, with no atom moved. All the others leave it out. In our tests on six compounds, our DFT code and VASP differed by 0.01 eV per atom on average in the coupling's effect on the formation energy.", "The hull is built from a list of measured and predicted phases of these elements, in the same method. Most of those were relaxed by a learned potential and then loosely by DFT, which in a few left the potential's cell as it was.", "In our tests the cohesive energies of 22 transition metals missed by 0.4 eV per atom on average, and a compound carries its elements' errors in proportion.", "Without spin–orbit coupling, which lowers free atoms of Tl, Pb, Bi and Po, the cohesive energy is too high.", "The states at the Fermi level are averaged over about 0.1 eV.", "A label such as Ti1 counts that element's sites, in the structure's order.", "The formation energy is relative to ω-Ti (lower in r²SCAN than its usual form), diamond Si and rhombohedral Bi.", "Our list of phases has no other structure of this formula, so none was compared."], "values": {"formation_energy_eV_per_atom": -0.605, "energy_above_hull_meV_per_atom": 25, "cohesive_energy_eV_per_atom": 4.98, "band_gap_eV": 0.0, "states_at_fermi_level_per_eV_per_atom": 0.84, "unenhanced_sommerfeld_coefficient_mJ_per_K2_per_mol_of_atoms": 1.97, "density_g_per_cm3": 6.19, "volume_Å3_per_atom": 16.9, "magnetic_order": "none", "formation_energy_with_spin_orbit_eV_per_atom": -0.591, "band_gap_with_spin_orbit_eV": 0.0, "states_at_fermi_level_with_spin_orbit_per_eV_per_atom": 0.84, "dimensions_of_bonding": 3, "is_polar": false, "nearest_neighbours_Å": {"Si–Si": 2.48, "Ti–Si": 2.57, "Ti–Bi": 2.84}, "neighbours": {"Ti1": "4 Si at 2.60 Å, 8 Ti at 3.01 Å and 2 Bi at 3.06 Å", "Ti2": "3 Si (1 at 2.57 and 2 at 2.60 Å), 2 Bi at 2.84 Å and 11 Ti at 3.01 to 3.52 Å", "Si": "1 Si at 2.48 Å and 8 Ti (2 at 2.57 and 6 at 2.60 Å)", "Bi": "10 Ti (8 at 2.84 and 2 at 3.06 Å)"}, "lowest_mixture_of_other_formulas": [{"formula": "Ti5Si3", "space_group": "P6_3/mcm", "share_of_atoms": 0.5, "formation_energy_eV_per_atom": -0.802, "structure_is_from": "the Materials Project"}, {"formula": "Ti6SiBi2", "space_group": "P-62m", "share_of_atoms": 0.281, "formation_energy_eV_per_atom": -0.419, "structure_is_by_analogy": true}, {"formula": "Ti4SiBi2", "space_group": "I4/mcm", "share_of_atoms": 0.219, "formation_energy_eV_per_atom": -0.508, "structure_is_by_analogy": true}], "energy_above_that_mixture_meV_per_atom": 25}, "structure": {"cell": {"a": 6.648, "c": 12.238}, "sites": [["Ti", "4c", 0, 0, 0], ["Ti", "16l", 0.1631, 0.6631, 0.1382], ["Si", "8h", 0.3682, 0.8682, 0], ["Bi", "4a", 0, 0, 0.25]], "relaxed_in": "r²SCAN", "before_relaxation": {"source": "a calculated one from the Alexandria database", "space_group": "I4/mcm", "cell": {"a": 6.67, "c": 12.286}, "sites": [["Ti", "4c", 0, 0, 0], ["Ti", "16l", 0.1626, 0.6626, 0.1378], ["Si", "8h", 0.3675, 0.8675, 0], ["Bi", "4a", 0, 0, 0.25]]}}, "notes_on_the_results": {"notes": ["No lower state came from starting with parallel or opposed spins."]}, "run_times": {"relaxation_and_ground_state": ["The learned potential PET-MAD, first guess at the structure, which DFT may not use (16 atoms): 13 s on 4 vCPUs (AMD EPYC).", "Our DFT code, r²SCAN single point, 3 runs (16 atoms): from 11 s (200 k-points, light settings) to 25 s (392 k-points) on 4 vCPUs (AMD EPYC), summing to 51 s.", "Our DFT code, r²SCAN single point, 8 runs (spin-polarised, light settings): from 10 s to 21 s (both of those: 16 atoms, 200 k-points) on 16 vCPUs (AMD EPYC), summing to 1.9 min.", "Our DFT code, r²SCAN relaxation (16 atoms, 147 k-points, 5 steps): 9 s on 16 vCPUs (AMD EPYC).", "Our DFT code, r²SCAN single point with band energies (16 atoms, 200 k-points, bands at 90 k-points): 12 s on 16 vCPUs (AMD EPYC).", "Our DFT code, r²SCAN single point with density of states (16 atoms, 75 k-points, 600-point k-mesh for the density of states): 8 s on 16 vCPUs (AMD EPYC).", "Our DFT code, r²SCAN+SOC single point with density of states (16 atoms, 75 k-points, 600-point k-mesh for the density of states): 33 s on 16 vCPUs (AMD EPYC).", "Together these used 52 vCPU-minutes."]}}